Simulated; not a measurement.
{"formula": "Ca6Ir2Au", "space_group": "Immm", "property": "Mössbauer parameters", "of": {"nucleus": "193Ir"}, "method": {"name": "r²SCAN", "program": "dft", "known_error": "These runs use the DFT code's usual PAW data, as the ground state did."}, "notes": ["The hyperfine field rests on the calculated magnetic order, leaves out its orbital and dipolar parts, which can be as large, and isn't given as a value. It has hardly been tested at this nucleus, and may be several times off.", "Spin–orbit coupling is left out, which can move the gradients at and beside Ir and Au. In our tests it moved some heavy elements' by next to nothing, and Bi's in Bi₂Se₃ by over half.", "The gradients are those of the magnetic state, whose order, uneven filling of the orbitals or slight distortion can give a site a gradient or an asymmetry that the structure's symmetry forbids."], "caution": "The crystal's structure or ground state is in some doubt; see the notes after the results.", "structure": {"cell": {"a": 9.476, "b": 9.618, "c": 10.692}, "sites": [["Ca", "8l", 0, 0.1731, 0.158], ["Ca", "8m", 0.3022, 0, 0.2494], ["Ca", "8n", 0.3219, 0.282, 0], ["Ir", "4e", 0.198, 0, 0], ["Ir", "4i", 0, 0, 0.3802], ["Au", "2b", 0, 0.5, 0.5], ["Au", "2d", 0.5, 0, 0.5]], "relaxed_in": "r²SCAN", "starting_structure": "a calculated one from the Alexandria database"}, "values": {"sites": {"Ir1": {"isomer_shift_mm_per_s": 1.94, "quadrupole_splitting_mm_per_s": -3.68, "Vzz_1e21_V_per_m2": -23.7, "asymmetry": 0.21, "Vzz_axis": "along a (towards a neighbouring Au)", "contact_hyperfine_field_T": null}, "Ir2": {"isomer_shift_mm_per_s": 2.1, "quadrupole_splitting_mm_per_s": -1.16, "Vzz_1e21_V_per_m2": -7.2, "asymmetry": 0.53, "Vzz_axis": "along c (towards a neighbouring Ir)", "contact_hyperfine_field_T": null}}, "mean_isomer_shift_mm_per_s": 2.02}, "ground_state": {"method": "r²SCAN", "program": "dft", "energy_above_hull_meV_per_atom": 48, "magnetic_order": "ferromagnetic"}, "notes_on_the_results": {"notes": ["The parameters are for atoms at rest. Velocities are for the γ ray of 73 keV. The splitting has the sign of eQVzz, for the ground level's tabulated quadrupole moment Q of +751 mb (Stone, IAEA, INDC(NDS)-0833, 2021). A site's number counts its element's sites in the structure's order.", "At Ir1 the calculation gives a contact hyperfine field of +7.1 T, counted as positive along the crystal's net spin moment.", "At Ir2 the calculation gives a contact hyperfine field of +38.4 T, counted as positive along the crystal's net spin moment.", "By Löwdin's projections in the DFT code, Ir1's d orbitals hold 8.38 electrons, and dxy + dx²−y² − (dxz + dyz)/2 − dz² is +0.12, with z along the axis of Vzz; Ir2's d orbitals hold 8.34 electrons, and dxy + dx²−y² − (dxz + dyz)/2 − dz² is +0.13, with z along the axis of Vzz. These counts move charge from anions to cations, so they compare only between sites with like neighbours, and to about 0.03 electron. A positive imbalance makes Vzz more positive, but uneven p orbitals, which aren't counted, often outweigh it.", "The isomer shift is against Ir metal, from the density at the nucleus by a straight line that is fitted to the measured shifts of 7 sites. So few sites make the known error itself unsure, and five of them are complex ions, which we calculated in salts of our own choice.", "The remaining notes are on the crystal's structure and ground state.", "DFT often gives a metal weak moments that the real one lacks, so this one's may not be real."]}, "run_times": {"this_property": ["r²SCAN single point with electric field gradients (18 atoms, 384 k-points, spin-polarised): 4.6 min on 16 vCPUs (Intel Xeon).", "r²SCAN single point with electric field gradients on a coarser k-mesh as a check (18 atoms, 192 k-points, spin-polarised): 2.2 min on 16 vCPUs (Intel Xeon).", "r²SCAN single point, 2 runs (18 atoms, 192 k-points, spin-polarised): 77 to 84 s each on 16 vCPUs (AMD EPYC).", "Together these used 2.5 vCPU-hours."]}}